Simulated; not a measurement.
{"formula": "NbMn2Rh3", "space_group": "Cmmm", "property": "plasma frequency and Fermi velocity", "method": {"name": "r²SCAN", "program": "The DFT code and BoltzTraP2 26.3.1", "known_error": "In our tests on 28 metals, its plasma frequencies missed the measured ones by 13% in the median and were mostly too high, most of all in the magnets Fe and FeSn, at 1.7 and 2.6 times the measured."}, "notes": ["BoltzTraP2 interpolated the bands from 1296 irreducible k-points. The sums over the Fermi surface are at 300 K, without spin–orbit coupling. The plasma frequency is Drude's, unscreened. All electrons are taken to have one mean free path λ, which isn't calculated. Correlations that make electrons heavier are left out.", "These are the figures of the magnetic order that is given, and can change much with that order.", "The remaining notes are on the crystal's structure and ground state.", "r²SCAN can give a metal moments that are too large, or that the real one lacks, and can choose the wrong order.", "r²SCAN's large moments on Mn made several metals' volumes over 5% too large in our tests."], "structure": {"cell": {"a": 4.397, "b": 13.175, "c": 6.145}, "sites": [["Nb", "4i", 0, 0.34, 0], ["Mn", "2a", 0, 0, 0], ["Mn", "2d", 0, 0, 0.5], ["Mn", "4j", 0, 0.3324, 0.5], ["Rh", "4l", 0, 0.5, 0.2536], ["Rh", "8n", 0, 0.1687, 0.2467]], "relaxed_in": "r²SCAN", "starting_structure": "a calculated one from the Alexandria database"}, "values": {"plasma_frequency_eV": 2.73, "rms_fermi_velocity_1e5_m_per_s": 2.93, "resistivity_times_mean_free_path_1e-16_ohm_m2": 22.6, "lowest_plasma_frequency_eV": 2.45, "highest_plasma_frequency_eV": 2.86, "resistivity_times_mean_free_path_along_best_axis_1e-16_ohm_m2": 20.7, "resistivity_times_mean_free_path_along_worst_axis_1e-16_ohm_m2": 27.7, "spin_polarisation_of_current_percent": 9}, "ground_state": {"method": "r²SCAN", "program": "dft", "energy_above_hull_meV_per_atom": 0, "magnetic_order": "ferromagnetic"}, "notes_on_the_results": {"notes": ["The plasma frequency is 2.86 eV along a, 2.86 along c and 2.45 along b, with a root mean square of 2.73.", "The resistivity times λ is 20.7 × 10⁻¹⁶ Ω m² along c, 20.7 along a and 27.7 along b, with a harmonic mean of 22.6.", "The mean plasma frequency is 2.02 eV for the majority spin and 1.84 eV for the minority spin, which add in squares. In these sums the two spins have 0.34 and 0.15 states per eV and atom, with root-mean-square velocities of 2.60 and 3.55 × 10⁵ m/s. With one relaxation time, the current's spin polarisation is 9%, in favour of the majority spin."]}, "run_times": {"this_property": ["r²SCAN single point with band energies, 11 runs (12 atoms, 576 k-points, spin-polarised): from 45 s (bands at 239 k-points) to 2.0 min (bands at 320 k-points) on 16 vCPUs, summing to 15 min.", "BoltzTraP2, band interpolation and Boltzmann transport, 4 runs (12 atoms): from 5 s (13 bands, 88 irreducible k-points) to 12 s (14 bands, 1,296 irreducible k-points) on 4 vCPUs (AMD EPYC), summing to 29 s.", "Together these used 4.0 vCPU-hours."]}}